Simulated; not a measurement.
{"formula": "Ba4Ce3O10", "space_group": "I4/mmm", "property": "spin–orbit splittings at the band edges", "method": {"name": "r²SCAN with spin–orbit coupling", "program": "dft", "known_error": "In our tests on 11 semiconductors with no atom heavier than tellurium, r²SCAN's split-off energies were typically 5% under the measured ones (in Carrier and Wei, arXiv:cond-mat/0403409), while its gaps are usually too narrow, and its spin splittings have had only one test against measurement (Sakano et al., arXiv:1205.3005)."}, "notes": ["The bands, and so the gap, were made self-consistent with spin–orbit coupling, with no atom moved.", "The crystal has an inversion, which with time reversal keeps every level twofold, so no band's spins are split.", "Coordinates of k are in the reciprocal axes of the conventional cell.", "The remaining notes are on the crystal's structure and ground state.", "The gap in r²SCAN is typically 20 to 30% too narrow, by our tests."], "values": {"r²SCAN_gap_without_the_coupling_eV": 2.68, "r²SCAN_gap_with_the_coupling_eV": 2.43, "valence_top_at": "zone-boundary point k = (0, 0, 1)", "conduction_bottom_at": "zone-boundary point k = (0.5, 0.5, 0)", "valence_spin_splitting_meV": 0, "valence_spin_splitting_coefficient_α_eV_Å": 0, "conduction_spin_splitting_meV": 0, "conduction_spin_splitting_coefficient_α_eV_Å": 0}, "structure": {"cell": {"a": 4.45, "c": 31.136}, "sites": [["Ba", "4e", 0, 0, 0.2954], ["Ba", "4e", 0, 0, 0.4297], ["Ce", "2a", 0, 0, 0], ["Ce", "4e", 0, 0, 0.143], ["O", "4c", 0, 0.5, 0], ["O", "4e", 0, 0, 0.0713], ["O", "4e", 0, 0, 0.2145], ["O", "8g", 0, 0.5, 0.1413]], "relaxed_in": "r²SCAN", "starting_structure": "a calculated one from the Alexandria database"}, "ground_state": {"method": "r²SCAN", "program": "dft", "energy_above_hull_meV_per_atom": 36, "magnetic_order": "none"}, "notes_on_the_results": {"notes": ["Without the coupling, the valence edge at the zone-boundary point k = (0, 0, 1) has three levels within 12 meV. With it, the second pair of levels there lies 19 meV lower than the first, and the third 82 meV lower. The closest fit to one threefold level has a split-off energy of 72 meV. That doesn't count as a value, since without the coupling another level lies only 60 meV beyond them, and may be among those pairs.", "Without the coupling, the conduction edge at the zone-boundary point k = (0, 0, 1) has three levels within 40 meV. With it, the second pair of levels there lies 25 meV higher than the first, and the third 50 meV higher. The closest fit to one threefold level has a split-off energy of 25 meV. That doesn't count as a value, since they may be unrelated f levels of Ce."]}, "run_times": {"this_property": ["r²SCAN+SOC single point with band energies (17 atoms, 25 k-points, with a search for the band edges over many further k-points): 10 s on 16 vCPUs (AMD EPYC)."]}}